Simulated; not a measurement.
{"formula": "Y2WO6", "space_group": "P2_12_12_1", "property": "dielectric response", "method": {"name": "r²SCAN perturbation theory, at 0 K", "program": "dft", "known_error": "In our tests against measurements, in r²SCAN, electronic permittivities under 5, in transition metals' compounds, were typically 10% off (4 crystals), and static ones from 20 to 40 were 16% off (20, mostly measured at room temperature)."}, "notes": ["The indices and the reflectance, at normal incidence, hold well below the gap and above the vibrations, and the polarisability is by Clausius and Mossotti's relation. A single permittivity is a mean over directions, and the single index and the reflectance follow from the mean electronic permittivity. The principal indices are listed lowest first, and the birefringence is their spread.", "Tensors have x along a and y in the plane of a and b, and a Born tensor is that of the atom at its site's listed position, with a row for each direction of the field. An element's sites are numbered in the structure's order.", "The listed frequencies are harmonic, at Γ and transverse, with each degenerate set given once. Stability away from Γ wasn't calculated.", "The static permittivity is for a cell that keeps its shape, so it leaves out any part from a piezoelectric strain.", "The values leave out spin–orbit coupling.", "The remaining notes are on the crystal's structure and ground state.", "A real form can lie above another if it is made at high pressure or temperature. DFT can also misrank two forms, as r²SCAN puts rutile above anatase, and hcp Co above bcc.", "In a wide-gap oxide of Ti, V, Nb, Ta, Mo or W, the gap in r²SCAN is typically 0 to 15% below the measured edge of absorption, by our tests."], "structure": {"cell": {"a": 5.231, "b": 8.58, "c": 20.807}, "sites": [["Y", "4a", 0.0083, 0.2478, 0.3006], ["Y", "4a", 0.0397, 0.7447, 0.932], ["Y", "4a", 0.0426, 0.0859, 0.0652], ["Y", "4a", 0.0886, 0.1041, 0.8347], ["W", "4a", 0.0142, 0.4773, 0.811], ["W", "4a", 0.0674, 0.4812, 0.0569], ["O", "4a", 0.1228, 0.8266, 0.6331], ["O", "4a", 0.1025, 0.8171, 0.4014], ["O", "4a", 0.179, 0.6218, 0.753], ["O", "4a", 0.1786, 0.1092, 0.3804], ["O", "4a", 0.1851, 0.0456, 0.502], ["O", "4a", 0.2074, 0.4517, 0.6212], ["O", "4a", 0.2139, 0.3793, 0.5025], ["O", "4a", 0.2081, 0.1263, 0.6407], ["O", "4a", 0.2262, 0.3181, 0.7784], ["O", "4a", 0.2407, 0.3249, 0.016], ["O", "4a", 0.2279, 0.4455, 0.3711], ["O", "4a", 0.2456, 0.0283, 0.2503]], "relaxed_in": "r²SCAN", "starting_structure": "a measured one from the Crystallography Open Database"}, "values": {"static_permittivity": 23.6, "electronic_permittivity": 4.28, "ionic_permittivity": 19.3, "refractive_index": 2.07, "principal_refractive_indices": [2.068, 2.068, 2.07], "birefringence": 0.002, "reflectance_below_the_gap": 0.121, "electronic_polarisability_Å3_per_formula_unit": 14.6, "static_permittivity_tensor": [[26.6, 0, 0], [0, 18.0, 0], [0, 0, 26.1]], "electronic_permittivity_tensor": [[4.28, 0, 0], [0, 4.28, 0], [0, 0, 4.28]], "born_charges_e": [{"site": "Y1", "mean": 4.14, "tensor": [[4.61, -0.36, 0.02], [0.2, 4.02, 0.15], [0.21, 0.19, 3.79]]}, {"site": "Y2", "mean": 3.88, "tensor": [[3.54, -0.2, -0.09], [-0.15, 4.35, 0.08], [-0.03, 0.04, 3.76]]}, {"site": "Y3", "mean": 4.15, "tensor": [[4.42, 0, 0.27], [-0.01, 3.83, 0.1], [0.31, 0.12, 4.21]]}, {"site": "Y4", "mean": 3.85, "tensor": [[3.35, 0.39, 0.55], [-0.2, 3.94, -0.14], [0.4, -0.33, 4.26]]}, {"site": "W1", "mean": 6.82, "tensor": [[6.65, -0.1, -0.32], [-0.26, 6.99, -0.36], [0.09, 0.26, 6.81]]}, {"site": "W2", "mean": 6.36, "tensor": [[6.5, 0.08, -0.27], [0.27, 6.33, -0.18], [-0.26, -0.22, 6.26]]}, {"site": "O1", "mean": -2.37, "tensor": [[-1.91, 0.24, 1.06], [0.29, -2.96, -0.88], [1.01, -0.61, -2.25]]}, {"site": "O2", "mean": -2.44, "tensor": [[-2.12, 0.42, 1.06], [0.5, -3.23, -0.52], [1.08, -0.47, -1.96]]}, {"site": "O3", "mean": -2.46, "tensor": [[-2.31, -0.92, -0.05], [-1.07, -2.46, 0.84], [-0.07, 0.62, -2.61]]}, {"site": "O4", "mean": -2.56, "tensor": [[-2.49, -0.43, 0.35], [-0.49, -2.61, 0.57], [0.13, 0.45, -2.58]]}, {"site": "O5", "mean": -2.41, "tensor": [[-2.83, -0.17, -1.13], [-0.03, -1.7, -0.23], [-1.15, -0.3, -2.69]]}, {"site": "O6", "mean": -2.34, "tensor": [[-2.7, -0.35, 1.13], [-0.24, -1.78, 0.22], [1.17, 0.15, -2.55]]}, {"site": "O7", "mean": -2.54, "tensor": [[-2.47, -0.6, -0.04], [-0.7, -2.59, -0.6], [-0.04, -0.59, -2.55]]}, {"site": "O8", "mean": -2.57, "tensor": [[-2.74, -0.89, 0.08], [-0.73, -2.54, 0.61], [0.04, 0.76, -2.42]]}, {"site": "O9", "mean": -2.51, "tensor": [[-2.32, 0.92, 1.02], [1.19, -3.18, -0.62], [0.97, -0.71, -2.02]]}, {"site": "O10", "mean": -2.13, "tensor": [[-1.85, 0.57, 0.95], [0.61, -2.7, -0.57], [0.92, -0.47, -1.82]]}, {"site": "O11", "mean": -2.52, "tensor": [[-2.83, -0.16, 0.94], [-0.07, -2.02, 0.19], [1.03, 0.33, -2.72]]}, {"site": "O12", "mean": -2.37, "tensor": [[-2.51, 0.23, 1.11], [0.2, -1.69, 0.15], [1.09, -0.02, -2.92]]}], "infrared_active_frequencies_cm-1": [41, 47, 53, 56, 59, 70, 72, 77, 80, 82, 84, 86, 87, 89, 100, 104, 107, 108, 114, 116, 124, 127, 128, 133, 141, 144, 145, 154, 157, 158, 160, 161, 166, 167, 170, 171, 173, 179, 181, 182, 185, 186, 189, 193, 200, 206, 207, 210, 214, 218, 224, 224, 227, 227, 234, 239, 242, 247, 248, 255, 259, 260, 260, 261, 266, 270, 274, 275, 282, 282, 287, 289, 290, 293, 296, 297, 308, 310, 312, 317, 319, 325, 327, 334, 346, 349, 359, 361, 365, 369, 371, 379, 390, 396, 397, 402, 409, 412, 415, 417, 428, 429, 433, 436, 443, 465, 467, 468, 476, 479, 501, 506, 509, 521, 524, 529, 532, 534, 541, 542, 542, 551, 557, 565, 566, 566, 572, 577, 579, 599, 607, 610, 611, 613, 618, 623, 629, 630, 643, 645, 650, 652, 661, 668, 671, 683, 704, 704, 708, 721, 732, 755, 761, 809, 813, 814, 835, 836, 837], "permittivity_that_each_adds": [0.65, 0.03, 2.01, 1.38, 0.0, 0.27, 0.09, 0.04, 0.0, 1.08, 0.24, 0.02, 0.09, 0.09, 0.27, 0.99, 0.11, 0.33, 0.0, 0.1, 0.05, 0.11, 0.31, 0.02, 0.01, 0.17, 0.2, 0.16, 0.47, 0.0, 0.01, 0.19, 0.29, 0.2, 0.18, 0.17, 0.05, 0.05, 0.06, 0.0, 0.13, 0.04, 0.04, 0.09, 0.17, 0.07, 0.02, 0.23, 0.01, 0.04, 0.08, 0.04, 0.0, 0.02, 0.02, 0.01, 0.12, 0.0, 0.3, 0.0, 0.14, 0.33, 0.22, 0.03, 0.07, 0.0, 0.03, 0.02, 0.12, 0.11, 0.06, 0.02, 0.02, 0.06, 0.38, 0.03, 0.01, 0.0, 0.08, 0.08, 0.26, 0.56, 0.02, 0.2, 0.01, 0.21, 0.05, 0.01, 0.35, 0.66, 0.13, 0.0, 0.29, 0.22, 0.27, 0.05, 0.12, 0.08, 0.0, 0.22, 0.02, 0.07, 0.01, 0.01, 0.03, 0.36, 0.07, 0.0, 0.11, 0.04, 0.15, 0.05, 0.06, 0.01, 0.03, 0.02, 0.01, 0.0, 0.0, 0.02, 0.0, 0.05, 0.01, 0.01, 0.03, 0.0, 0.0, 0.04, 0.03, 0.07, 0.02, 0.04, 0.01, 0.0, 0.03, 0.05, 0.01, 0.0, 0.06, 0.04, 0.1, 0.0, 0.0, 0.01, 0.04, 0.0, 0.01, 0.01, 0.04, 0.01, 0.01, 0.0, 0.0, 0.0, 0.0, 0.0, 0.0, 0.0, 0.01], "other_optical_frequencies_cm-1": [35, 41, 57, 75, 82, 96, 104, 114, 134, 138, 150, 155, 172, 175, 182, 187, 200, 208, 219, 234, 247, 251, 264, 269, 280, 285, 298, 311, 317, 353, 371, 390, 393, 397, 418, 442, 469, 480, 503, 528, 543, 557, 560, 565, 581, 605, 614, 622, 652, 654, 707, 749, 809, 835], "highest_polar_longitudinal_frequency_cm-1": 842}, "ground_state": {"method": "r²SCAN", "program": "dft", "energy_above_hull_meV_per_atom": 25, "magnetic_order": "none"}, "notes_on_the_results": {"notes": ["Of the 19.3 that the ions add to the mean permittivity, 2.01 comes from the vibration at 53 cm⁻¹ (kinetic energy 55% Y, 25% O and 19% W). The lowest vibration that adds 0.1 or more is at 41 cm⁻¹ (42% W, 38% Y and 20% O), and adds 0.65. The polar vibrations' mean frequency, weighted by what each adds and taken over inverse squares, is 93 cm⁻¹.", "The lowest optical vibration's kinetic energy is 41% Y, 37% W and 22% O, and the highest one's 98% O.", "The remaining notes are on the crystal's structure and ground state.", "The crystal lies 25 meV per atom above another structure of this formula, one from the Materials Project in space group P2/c."]}, "run_times": {"this_property": ["r²SCAN DFPT Γ-point phonons, permittivity and Born charges with their ground state (72 atoms, 12 k-points, further k-points of its own for the field's response): 19 min on 16 vCPUs (AMD EPYC)."]}}